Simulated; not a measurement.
{"formula": "AsOF", "space_group": "Cc", "property": "effective masses", "method": {"name": "r²SCAN+rVV10 without spin–orbit coupling or phonons, as the bare bands' conductivity masses, averaged over each edge's carriers at 300 K", "program": "The DFT code and BoltzTraP2 26.3.1", "known_error": "In our tests against HSE06 with spin–orbit coupling, r²SCAN's mean masses were 8% off for the electrons of 12 semiconductors and 13% off for the holes of nine, which were mostly too light."}, "notes": ["A carrier's mass is the harmonic mean over directions.", "The distance to the next band is the least at one k-point, among the states within 0.1 eV of the edge.", "Coordinates of k are in the reciprocal axes of the conventional cell.", "The remaining notes are on the crystal's structure and ground state.", "The gap in r²SCAN+rVV10 is typically 20 to 30% too narrow, by our tests."], "caution": "The crystal's structure or ground state is in some doubt; see the notes after the results.", "structure": {"cell": {"a": 4.548, "b": 9.196, "c": 4.556, "beta": 94}, "sites": [["As", "4a", 0, 0.1186, 0], ["O", "4a", 0.0351, 0.0651, 0.374], ["F", "4a", 0.1078, 0.3839, 0.4615]], "relaxed_in": "r²SCAN+rVV10", "starting_structure": "a calculated one from the Alexandria database"}, "values": {"electron_mass_mₑ": 0.93, "electron_masses_by_direction_mₑ": {"at 10° from a": 0.5, "along b": 1.1, "at 10° from the normal to the ab plane": 3.1}, "electron_density_of_states_mass_mₑ": 1.9, "effective_density_of_conduction_states_at_300_K_per_cm3": 6.5e+19, "conduction_bottom_at": "near k = (0.44, 0, 0.11)", "distance_to_the_next_conduction_band_eV": 0.38, "hole_mass_mₑ": 2.0, "hole_masses_by_direction_mₑ": {"at 2° from c": 1.1, "at 2° from the normal to the bc plane": 2.0, "along b": 21}, "hole_density_of_states_mass_mₑ": 4.4, "effective_density_of_valence_states_at_300_K_per_cm3": 2.3e+20, "valence_top_at": "zone-boundary point k = (0.5, 0.5, 0)", "distance_to_the_next_valence_band_eV": 0.76}, "ground_state": {"method": "r²SCAN+rVV10", "program": "dft", "energy_above_hull_meV_per_atom": 0, "magnetic_order": "none"}, "notes_on_the_results": {"notes": ["The remaining notes are on the crystal's structure and ground state.", "Learned potentials relaxed some other structures of this formula and put them higher, and DFT didn't calculate them, so one may still be lower."]}, "run_times": {"this_property": ["r²SCAN+rVV10 single point with band energies, 2 runs (6 atoms, 90 k-points): 7 s (bands at 1 k-point) and 12 s (bands at 161 k-points) on 4 vCPUs (AMD EPYC).", "r²SCAN+rVV10 single point with band energies, 4 runs (6 atoms, 90 k-points): from 8 s (bands at 288 k-points) to 10 s (bands at 320 k-points) on 16 vCPUs (AMD EPYC), summing to 34 s.", "BoltzTraP2, band interpolation and Boltzmann transport (6 atoms, 3 bands, 676 irreducible k-points): 14 s on 4 vCPUs (Intel Xeon).", "Together these used 11 vCPU-minutes."]}}